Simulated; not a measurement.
{"formula": "TaWB", "space_group": "Cmcm", "property": "surface energy and work function", "of": {"face": "(1 1 0)", "terminations": ["half a plane of W, with B at 0.52 Å beneath it as cut", "half a plane of W, with Ta at 0.68 Å beneath it as cut"]}, "method": {"name": "r²SCAN on a slab", "program": "dft", "known_error": "In our r²SCAN tests, work functions were 0.2 eV too low on average and up to 0.7 (37 faces of 16 crystals), and five elements' mean surface energies within 21% of measurement; compounds' are untested."}, "notes": ["The surface stress is rough: in our test on one face of a metal, it went from 0.8 to 1.9 N/m with the mesh and the thickness.", "The cut leaves half of one plane on each side, and a face that ends in a whole plane can have very different values.", "The cut breaks 24.8 Ta–B (2.39 to 2.43 Å), 18.6 Ta–W (2.84 to 3.19 Å), 16.5 W–W (2.71 to 3.25 Å), 8.3 Ta–Ta (3.25 Å) and 2.1 W–B (2.46 Å) bonds per nm², for the two new faces together.", "The slab's two sides differ, so its energy and stress are their means, and any pair of numbers is in the order of the terminations.", "The slab is bare and stoichiometric. A learned potential (PET-OMat) chose its cut and starting positions, from which r²SCAN relaxed it, with its middle held. A reconstruction may have been missed, and no other thickness was tried.", "The values leave out spin–orbit coupling."], "values": {"mean_surface_energy_J_per_m2": 4.28, "work_function_eV": [4.32, 4.21], "mean_tensile_surface_stress_averaged_over_directions_N_per_m": 3.2, "outer_atoms_move_out_from_slab_middle_A": [{"W": -0.21}, {"W": -0.2}]}, "structure": {"cell": {"a": 3.253, "b": 14.91, "c": 3.17}, "sites": [["Ta", "4c", 0, 0.0858, 0.25], ["W", "4c", 0, 0.2997, 0.25], ["B", "4c", 0, 0.4649, 0.25]], "relaxed_in": "r²SCAN", "starting_structure": "a calculated one from the Alexandria database", "slab": {"atoms": 60, "thickness_A": 15.9, "surface_cell": {"a": 3.17, "b": 15.26, "gamma": 90.0}}}, "ground_state": {"method": "r²SCAN", "program": "dft", "energy_above_hull_meV_per_atom": 21, "magnetic_order": "none"}, "notes_on_the_results": {"notes": ["Another cut of this face gives 4.33 J/m², as the mean of its two sides.", "The remaining notes are on the crystal's structure and ground state.", "Spin–orbit coupling takes the ground state's density of states at the Fermi level from 0.29 to 0.23 per eV per atom."]}, "run_times": {"this_property": ["The learned potential PET-OMat, first guess at the structure, which DFT may not use (6 atoms): 9 s on 4 vCPUs (AMD EPYC).", "The learned potential PET-OMat, screening and relaxations of candidate slabs, 4 runs (at most 112 atoms): from 27 s (1 face) to 2.9 min (14 faces) on 16 vCPUs (AMD EPYC), summing to 4.5 min.", "r²SCAN relaxation in a fixed cell (12 atoms, 144 k-points, cell with vacuum, 6 steps): 17 s on 16 vCPUs (Intel Xeon).", "r²SCAN single point, 9 runs: from 9 s (12 atoms, 1,428 k-points) to 3.1 min (60 atoms, 72 k-points, cell with vacuum) on 16 vCPUs, summing to 10 min.", "r²SCAN single point (6 atoms, 2,754 k-points): 46 s on 4 vCPUs (Intel Xeon Platinum 8259CL).", "r²SCAN relaxation in a fixed cell, 4 runs (cell with vacuum): from 62 s (30 atoms, 60 k-points, 6 steps) to 3.9 min (60 atoms, 36 k-points, 7 steps) on 16 vCPUs, summing to 8.3 min.", "Together these used 6.3 vCPU-hours.", "These runs were for 5 cuts of its faces together."]}}